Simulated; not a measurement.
{"material": "amorphous Tb₀.₇La₀.₃O₁.₅ on GaN", "family": "amorphous insulators on GaN and silicon carbide", "design": {"channel": "GaN", "host": "Tb", "guest": "La", "share": 0.3, "nitrogen": 0}, "what": "one cell of amorphous Tb₀.₇La₀.₃O₁.₅", "formula": "La12Tb28O60", "method": "Quenched from the melt with the learned potential PET-MAD, which also gave the vibrations, and relaxed with its cell in r²SCAN (our DFT code). The gap with vibrations is from one snapshot, so its difference from the gap at rest is noisy. A gap is at Γ. It passes over one filled level for every 20 anions, and up to as many empty ones that are spread over fewer than ten atoms. The optical permittivity is from r²SCAN in VASP.", "check_against_measurements": {"summary": "Barriers for holes were compared with 18 photoemission values from three groups, mostly of simple oxides on GaN. A change of insulator within one group's values was 0.63 eV off, against 1.03 eV for predicting no change, but among the metal oxides alone it was hardly better than predicting no change. Barriers for electrons failed the same check (1.6 eV off, no better than no change), and oxynitrides, the interface's own dipole and the other properties are unchecked.", "properties": {"barrier for holes": {"bar": "missed, with an error in a change of 0.63 eV, where 0.5 was allowed and predicting no change gives 1.03", "least_change_taken_as_resolved": "0.65 eV"}}, "failed": {"barrier for electrons": "an error in a change of 1.63 eV, against a bar of 0.50 and 1.60 for predicting no change"}}, "known_limit": "Against 12 measured cases on GaN and SiC, ten of this method's conduction edges were within about 0.8 eV, as often high as low. MgO's was about 3 eV too low, and that of an oxide of Al and Ti 1.5 eV too high. So a change in the barrier for electrons between insulators was no better than predicting none. Where our DFT code holds a lanthanide's 4f shell in the core, it uses pslibrary's PAW files with an added f projector. That projector was set by agreement with VASP, so a repeat in VASP isn't wholly independent.", "caveats": ["The learned potential treated Tb as Y. DFT has Tb with its 4f shell in the core, so the edges leave out any 4f levels.", "By our own rule, a cell is partly crystallised if its cations' strongest Bragg peak is over half a perfect crystal's. Glassy ones have 0.15 to 0.4 of it, and some lie between.", "The hybrid's gaps of these glasses can miss those of real films by about 2 eV either way. Silica's is 9.9 eV against a measured 8.9 (Afanas'ev and Stesmans, 2000), and MgO's barriers on GaN are 2.3 eV for holes and 0.1 for electrons, against a measured 1.2 and 2.8 (Supardan and colleagues, 2019)."], "quench_ps": 14.1, "partly_crystallised": false, "density_g_cm3": 7.346, "optical_permittivity_zz": 3.982, "gap_ev": {"r2scan": 3.896, "hse06": 4.882, "dielectric_dependent_pbe0": 5.626, "dielectric_dependent_pbe0_with_vibrations": 5.405}, "cations": {"La": {"anions_around": 6.167, "median_bond_angstrom": 2.444}, "Tb": {"anions_around": 6.036, "median_bond_angstrom": 2.298}}, "largest_force_left_ev_angstrom": 0.052, "structure_from_learned_potential": {"lattice_angstrom": [[11.648, 0.0, 0.0], [0.0, 11.648, 0.0], [0.0, 0.0, 11.648]], "sites_fractional": [["La", 0.7583, 0.3281, 0.0824], ["O", 0.9264, 0.449, 0.1459], ["O", 0.7828, 0.2254, 0.4756], ["Tb", 0.598, 0.8359, 0.5079], ["La", 0.1163, 0.3734, 0.1316], ["Tb", 0.712, 0.807, 0.7586], ["Tb", 0.4036, 0.6057, 0.5448], ["Tb", 0.3127, 0.8534, 0.4467], ["O", 0.0784, 0.6767, 0.8471], ["O", 0.9476, 0.4638, 0.4423], ["O", 0.4677, 0.7266, 0.4081], ["Tb", 0.9602, 0.8338, 0.168], ["O", 0.1432, 0.4878, 0.3017], ["Tb", 0.4951, 0.8491, 0.2502], ["O", 0.9299, 0.9733, 0.3087], ["Tb", 0.3181, 0.4143, 0.3467], ["Tb", 0.4237, 0.1436, 0.441], ["O", 0.8299, 0.6894, 0.1182], ["La", 0.4442, 0.5216, 0.0312], ["Tb", 0.1079, 0.5459, 0.5069], ["O", 0.8418, 0.1431, 0.7472], ["O", 0.2579, 0.4249, 0.5198], ["Tb", 0.0654, 0.0473, 0.4273], ["O", 0.3308, 0.3538, 0.0627], ["Tb", 0.6833, 0.7962, 0.0551], ["La", 0.2102, 0.6734, 0.2381], ["O", 0.3746, 0.1017, 0.0893], ["O", 0.5617, 0.2188, 0.5857], ["Tb", 0.7156, 0.1049, 0.6072], ["La", 0.9374, 0.5915, 0.9691], ["La", 0.261, 0.2101, 0.9289], ["O", 0.2902, 0.3523, 0.784], ["Tb", 0.8927, 0.5671, 0.2814], ["O", 0.4508, 0.1552, 0.8427], ["La", 0.9421, 0.3194, 0.8143], ["La", 0.4062, 0.005, 0.7069], ["O", 0.1377, 0.1853, 0.0796], ["Tb", 0.0094, 0.0467, 0.7102], ["O", 0.3351, 0.2335, 0.2976], ["O", 0.6029, 0.9521, 0.6698], ["Tb", 0.9362, 0.2822, 0.3971], ["O", 0.2381, 0.6767, 0.4454], ["O", 0.3869, 0.8328, 0.6159], ["O", 0.0737, 0.4308, 0.9437], ["O", 0.3353, 0.1724, 0.6122], ["Tb", 0.1949, 0.5231, 0.817], ["Tb", 0.9939, 0.7746, 0.7154], ["O", 0.4808, 0.967, 0.4121], ["O", 0.9799, 0.725, 0.3218], ["O", 0.4855, 0.4626, 0.4373], ["O", 0.6774, 0.804, 0.3279], ["O", 0.1028, 0.1918, 0.7878], ["Tb", 0.1831, 0.2877, 0.6331], ["O", 0.0687, 0.1836, 0.2943], ["O", 0.3068, 0.6423, 0.9434], ["Tb", 0.2389, 0.064, 0.2088], ["La", 0.7144, 0.0588, 0.2902], ["O", 0.5711, 0.2098, 0.3308], ["O", 0.5609, 0.6665, 0.6575], ["O", 0.5805, 0.4199, 0.1519], ["O", 0.6564, 0.9265, 0.9084], ["O", 0.0778, 0.7068, 0.0851], ["O", 0.8043, 0.4381, 0.9109], ["O", 0.8921, 0.1977, 0.986], ["O", 0.8387, 0.2135, 0.2351], ["O", 0.6296, 0.6913, 0.8966], ["Tb", 0.8016, 0.0424, 0.9147], ["O", 0.537, 0.7049, 0.1307], ["La", 0.4331, 0.7249, 0.8028], ["La", 0.5753, 0.5878, 0.2912], ["O", 0.2459, 0.0267, 0.4084], ["Tb", 0.9715, 0.1068, 0.1394], ["O", 0.8472, 0.9578, 0.0759], ["Tb", 0.4795, 0.2524, 0.1627], ["O", 0.712, 0.4375, 0.6359], ["O", 0.3058, 0.6117, 0.6988], ["O", 0.0365, 0.1849, 0.5478], ["Tb", 0.4641, 0.3038, 0.7344], ["O", 0.7373, 0.521, 0.3882], ["O", 0.9837, 0.6749, 0.5611], ["Tb", 0.8767, 0.8382, 0.4455], ["O", 0.0031, 0.9262, 0.5609], ["O", 0.1041, 0.9548, 0.1191], ["O", 0.6222, 0.1782, 0.0512], ["O", 0.3681, 0.5515, 0.2259], ["Tb", 0.8217, 0.5761, 0.5676], ["O", 0.0706, 0.4407, 0.6836], ["O", 0.8723, 0.9105, 0.7885], ["La", 0.186, 0.8272, 0.9514], ["O", 0.7408, 0.9811, 0.4729], ["O", 0.3054, 0.8585, 0.2469], ["Tb", 0.5139, 0.0313, 0.9845], ["O", 0.594, 0.9517, 0.1395], ["O", 0.762, 0.7592, 0.5703], ["O", 0.1187, 0.9141, 0.7894], ["Tb", 0.6762, 0.5281, 0.7999], ["O", 0.3806, 0.9104, 0.8852], ["O", 0.8361, 0.6496, 0.7658], ["Tb", 0.6453, 0.3529, 0.4722], ["O", 0.5212, 0.4415, 0.8499]]}, "structure_after_r2scan": {"lattice_angstrom": [[11.803, -0.087, -0.279], [-0.087, 11.558, -0.074], [-0.279, -0.074, 11.734]], "sites_fractional": [["La", 0.7559, 0.3289, 0.0766], ["O", 0.9264, 0.4482, 0.146], ["O", 0.7795, 0.2214, 0.4654], ["Tb", 0.6022, 0.8318, 0.5052], ["La", 0.1122, 0.372, 0.1306], ["Tb", 0.7098, 0.8019, 0.7566], ["Tb", 0.4023, 0.608, 0.5487], ["Tb", 0.3166, 0.8543, 0.4435], ["O", 0.0801, 0.6799, 0.8511], ["O", 0.948, 0.4664, 0.4366], ["O", 0.4628, 0.7261, 0.4066], ["Tb", 0.9625, 0.8317, 0.1698], ["O", 0.146, 0.4841, 0.3034], ["Tb", 0.4934, 0.8468, 0.2462], ["O", 0.928, 0.9729, 0.3074], ["Tb", 0.3165, 0.4123, 0.353], ["Tb", 0.4223, 0.143, 0.4438], ["O", 0.8307, 0.6876, 0.1155], ["La", 0.4459, 0.5203, 0.0292], ["Tb", 0.109, 0.5505, 0.5027], ["O", 0.8444, 0.1463, 0.7433], ["O", 0.2606, 0.4298, 0.5258], ["Tb", 0.0689, 0.0471, 0.4251], ["O", 0.332, 0.3523, 0.0586], ["Tb", 0.6829, 0.7946, 0.0557], ["La", 0.2167, 0.6668, 0.235], ["O", 0.3743, 0.0976, 0.091], ["O", 0.5616, 0.215, 0.5892], ["Tb", 0.7177, 0.104, 0.6018], ["La", 0.939, 0.5925, 0.9696], ["La", 0.2603, 0.2082, 0.9288], ["O", 0.2894, 0.3539, 0.7882], ["Tb", 0.8811, 0.5675, 0.2781], ["O", 0.4534, 0.1601, 0.8475], ["La", 0.9401, 0.3227, 0.8118], ["La", 0.4233, 0.0082, 0.7058], ["O", 0.1372, 0.1844, 0.0774], ["Tb", 0.0068, 0.0492, 0.709], ["O", 0.3341, 0.2329, 0.2978], ["O", 0.6114, 0.953, 0.6651], ["Tb", 0.9348, 0.2818, 0.3938], ["O", 0.2398, 0.6774, 0.4417], ["O", 0.3885, 0.8327, 0.6164], ["O", 0.0726, 0.435, 0.9431], ["O", 0.3347, 0.1741, 0.6146], ["Tb", 0.1938, 0.527, 0.818], ["Tb", 0.989, 0.7762, 0.72], ["O", 0.4824, 0.9669, 0.411], ["O", 0.9755, 0.7221, 0.3245], ["O", 0.4851, 0.4622, 0.4444], ["O", 0.6715, 0.7826, 0.3298], ["O", 0.1006, 0.1988, 0.786], ["Tb", 0.1812, 0.2912, 0.6342], ["O", 0.0675, 0.1855, 0.2931], ["O", 0.3092, 0.647, 0.9447], ["Tb", 0.2388, 0.0648, 0.2078], ["La", 0.711, 0.0718, 0.2914], ["O", 0.5663, 0.2118, 0.3368], ["O", 0.563, 0.6703, 0.6593], ["O", 0.5846, 0.4234, 0.1527], ["O", 0.651, 0.9275, 0.9065], ["O", 0.0797, 0.7055, 0.0883], ["O", 0.8044, 0.4365, 0.909], ["O", 0.8872, 0.1993, 0.9848], ["O", 0.8374, 0.214, 0.2307], ["O", 0.6333, 0.6903, 0.8961], ["Tb", 0.8019, 0.0384, 0.9068], ["O", 0.5348, 0.7012, 0.1266], ["La", 0.4342, 0.7277, 0.8081], ["La", 0.5726, 0.5871, 0.2969], ["O", 0.2487, 0.0284, 0.4059], ["Tb", 0.969, 0.1056, 0.1371], ["O", 0.8497, 0.9513, 0.0667], ["Tb", 0.4767, 0.2577, 0.1675], ["O", 0.723, 0.4321, 0.6392], ["O", 0.3077, 0.6127, 0.7023], ["O", 0.0348, 0.187, 0.5424], ["Tb", 0.4585, 0.3051, 0.7347], ["O", 0.7346, 0.5149, 0.3932], ["O", 0.9874, 0.6769, 0.5635], ["Tb", 0.8758, 0.8367, 0.4448], ["O", 0.0037, 0.9292, 0.5596], ["O", 0.1004, 0.9556, 0.1225], ["O", 0.6163, 0.1807, 0.0686], ["O", 0.3688, 0.5426, 0.2257], ["Tb", 0.8296, 0.5707, 0.5674], ["O", 0.07, 0.4446, 0.6795], ["O", 0.8681, 0.9131, 0.7827], ["La", 0.188, 0.8289, 0.9563], ["O", 0.74, 0.9765, 0.4672], ["O", 0.3048, 0.8566, 0.2409], ["Tb", 0.5147, 0.033, 0.9899], ["O", 0.5984, 0.9489, 0.1434], ["O", 0.767, 0.7553, 0.5719], ["O", 0.1089, 0.9201, 0.8029], ["Tb", 0.6775, 0.5266, 0.7974], ["O", 0.3811, 0.9131, 0.8803], ["O", 0.839, 0.6498, 0.7698], ["Tb", 0.6434, 0.3521, 0.4747], ["O", 0.5236, 0.4445, 0.8505]]}, "run_times": ["r²SCAN and HSE06 on the channel's crystal in our DFT code (4 atoms): 11 s on 16 vCPUs (Intel Xeon).", "melt, quench and vibrations of the glass with PET-MAD, 6 runs (100 atoms): 1,572 to 2,591 s each on 4 vCPUs (AMD EPYC).", "r²SCAN relaxation of the glass in our DFT code, 6 runs (100 atoms): 212 to 774 s each on 16 vCPUs (AMD EPYC, Intel Xeon).", "levels of the glass in our DFT code, once with HSE06 and twice with dielectric-dependent PBE0, 6 runs (100 atoms): 297 to 565 s each on 16 vCPUs (AMD EPYC, Intel Xeon).", "melt and quench of the insulator on the channel with PET-MAD, 10 runs (277 atoms): 703 to 4,373 s each on 16 vCPUs (AMD EPYC, Intel Xeon).", "r²SCAN relaxation of the stack in our DFT code, 10 runs (367 atoms): 585 to 1,460 s each on 16 vCPUs (AMD EPYC, Intel Xeon)."]}